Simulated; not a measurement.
{"formula": "CsSbF6", "space_group": "R-3", "property": "point defect", "of": {"defect": "S on F's site"}, "method": {"name": "r²SCAN supercell at one k-point, searched from several starting structures in PBEsol, corrected for its size, and set against HSE06's band edges", "program": "VASP 6.6.1, with our DFT code for the band edges and the permittivity, and pydefect 0.10.1 for the correction", "known_error": "Twenty-four acceptors' levels were 0.26 eV from measured ones on average, and mostly too deep; formation energies were 0.5 eV off for Schottky and Frenkel pairs, nearly all in halides, and a like calculation of neutral oxygen vacancies was 0.8 eV off."}, "notes": ["Charges from +3 to −1 were calculated, in a supercell of 48 atoms whose images lie 9.5 Å apart. There, at one mean-value k-point, away from Γ, VASP relaxed 15 defect structures with PBEsol, and then, with r²SCAN, the best at each charge that the defect held. A relaxation stops, often at its first step in the second functional, once it is predicted to gain under 4 meV more in the first or 8 meV in the second, and that gain is counted. One that runs out of steps may have up to 50 meV left. The size correction (after Kumagai and Oba) uses a static permittivity of 4.6 to 4.8 by axis.", "Only the nearest neighbours are listed, so longer bonds may be left out.", "The remaining notes are on the crystal's structure and ground state.", "The gap of a halide in r²SCAN is typically 25 to 35% too narrow, by our tests."], "caution": "Some of these results are doubtful; see the notes after them.", "values": {"stable_charges": null, "transition_levels": null, "formation_energy_with_fermi_level_at_valence_band_top_eV": null, "formation_energy_with_fermi_level_in_mid_gap_eV": null}, "structure": {"cell": {"a": 7.867, "c": 8.088}, "sites": [["Cs", "3a", 0, 0, 0], ["Sb", "3b", 0, 0, 0.5], ["F", "18f", 0.051, 0.2156, 0.6376]], "relaxed_in": "r²SCAN", "starting_structure": "a measured one from the Crystallography Open Database"}, "ground_state": {"method": "r²SCAN", "program": "our DFT code", "energy_above_hull_meV_per_atom": 0, "magnetic_order": "none"}, "notes_on_the_results": {"notes": ["The band edges are HSE06's, by our DFT code, 7.9 eV apart. Aligned by the mean electrostatic potential, HSE06's valence-band top lies 1.15 eV below r²SCAN's, and its conduction-band bottom 0.44 eV above r²SCAN's, whose gap is 6.27 eV with the supercell's settings. These values leave out spin–orbit coupling, which hardly changes the ground state's gap. Unless it is said below, a deep level stays put while those edges move, so its depth changes by that edge's shift.", "The defect's levels aren't settled, since at a charge of +3 and +2 the whole cell rearranged. Started from the same rearrangement, the perfect supercell gains nothing that matters in PBEsol, so the rearrangement is the defect's own, and reaches too far for this cell.", "The study goes on without counting those runs of the defect, so none of the numbers below is settled. That leaves no calculated state at a charge of +3 and +2, though one there may be stable. It may lie far lower, so any formation energy below may be far too high, and any charge beyond those that were calculated is a guess. As the Fermi level rises through the gap, the defect's charge goes from +1 to 0, then −1. (+1/0) lies 3.17 eV above the valence-band top and 4.68 eV below the conduction-band bottom. (0/−1) lies 5.64 eV above the valence-band top and 2.21 eV below the conduction-band bottom. A missing state could only deepen the acceptor level.", "At a charge of −1, it has 1 Sb at 2.24 Å, where F had 1 Sb at 1.90 Å, and lies 0.4 Å off the site. At a charge of 0, with one unpaired electron and 88% of the atoms' spin on one S, it has 1 Sb at 2.37 Å and 1 Cs at 3.37 Å, where F had 1 Sb at 1.90 Å and 1 Cs at 3.11 Å, and lies 0.4 Å off the site. At a charge of +1, it has 1 F at 1.83 Å, where F had 1 Sb at 1.90 Å (of which 1 Sb is now 2.49 Å away), and lies 0.9 Å off the site, and one F atom has moved 1.2 Å towards the defect's site.", "Formation energy, not settled: 1.87 eV with the Fermi level in mid-gap (−1.30 eV at the valence-band top and −0.33 eV at the conduction-band bottom), under the conditions of growth that favour the defect most, with chemical potentials, counted from the elements at 0 K, of 0.00 eV for S and −2.97 eV for F, in equilibrium with elemental S and solid CsSbF₄ from the Materials Project. Where the energy is below zero, the defect would form until it had moved the Fermi level.", "At a charge of −1 the defect can capture a hole from the valence-band top, which frees 5.64 eV. Its luminescence isn't settled, since its levels aren't, so these numbers are only for information. The atoms then move, by 6.4 amu^½ Å in mass-weighted distance, and give 1.18 eV to phonons, so the emission peaks at 4.46 eV. Of that relaxation, 0.57 eV is the correction for the cell's size, mostly for the ions' polarisation beyond it. The motion and its forces are only those within the cell. By the forces that set off that motion, the phonons' mean energy is 46 meV, and so the Huang–Rhys factor is 26. That makes the band 0.55 eV wide at half its height in the cold, and 0.65 eV at 300 K. The two states' parabolas cross 4.2 eV up, which is the classical barrier to capture without light. Any error in HSE06's gap passes into these energies.", "At a charge of +3 and +2 at least one starting structure didn't settle, or rearranged the whole cell, and is left out.", "These further numbers aren't settled. States at a charge of +3 and +2 aren't counted, since the whole cell rearranged. If they are counted, then by r²SCAN's own states, at +3, +2, +1, 0 and −1, (+3/+1) lies 2.15 eV above the valence-band top, and the uncounted state at a charge of +2 misses being stable by 0.09 eV."]}, "run_times": {"this_property": ["Our DFT code, r²SCAN single point (8 atoms, 81 k-points): 8 s on 4 vCPUs (Intel Xeon).", "Our DFT code, HSE06 single point with band energies (8 atoms, 54 k-points, bands at 1 k-point): 19 s on 16 vCPUs (AMD EPYC).", "Our DFT code, r²SCAN single point with band energies (8 atoms, 128 k-points, bands at 4 k-points): 13 s on 4 vCPUs (Intel Xeon).", "Our DFT code, r²SCAN DFPT Γ-point phonons, permittivity and Born charges with their ground state (8 atoms, 81 k-points, further k-points of its own for the field's response): 20 s on 16 vCPUs (AMD EPYC).", "pydefect, finite-size charge corrections, 18 runs: 2 to 3 s each on 4 vCPUs (Intel Xeon), summing to 41 s.", "Its runs, timed or not, include those on the perfect crystal, and any on an element, but not those behind its hull of competing phases."]}}